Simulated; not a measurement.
{"what": "The passage of one Mn atom through graphene with a divacancy whose 4 rim atoms are replaced by N and O in turn.", "series": ["Metals through graphene with a divacancy whose 4 rim atoms are replaced by N and O in turn (the metal changes)", "Mn through openings in graphene (the opening changes)"], "method": "Plane-wave PAW DFT in our DFT code, with a smooth cutoff about 540 eV, Gaussian smearing of 0.05 eV, a dipole correction and a search for lower electronic states at each minimum and top. Structures, and every value that names no other method, are from r²SCAN+rVV10 on a shifted 2×2 k-mesh, at its own lattice constant. The values of HSE06+rVV10, rev-vdW-DF2, RPBE are single points at those structures, and not their own minima or saddles. HSE06's rVV10 has our DFT code's own fitted damping. RPBE has no dispersion. Each value under energies includes the change that r²SCAN+rVV10 gave on a shifted 4×4 k-mesh. The periodic cell is neutral, with one guest, and the sheet free-standing, with no substrate, metal film or field. Energies are static, with no zero-point or thermal terms, and with collinear spin and no spin–orbit coupling.", "search": "The learned potential PET-MAD-S 1.6 proposed the structures: it dropped the atom on up to ten spots of each face (or of one, where they're alike) and put it at 16 random places in the sheet, all within 2.5 Å of the defect's middle. The minima and tops given here were then relaxed in r²SCAN+rVV10, with every atom free and the cell fixed, the tops by a climbing elastic band. The atom was also dropped into the widest channel in r²SCAN+rVV10 itself. The path is the lowest over all those hops, which may be joined through copies by symmetry. Hops that looked far lower than the highest weren't climbed. No path was tried on which the atom stays behind in place of one of the sheet's, so a lower route may exist.", "lab_check": "The barriers are unchecked, as we found no measured one for a metal's passage through a known opening. Against related measurements, mostly on supported sheets or bulk crystals, r²SCAN+rVV10 missed two of our marks. Taking a top under the free atom's energy plus 0.3 eV as passable, it gave 4 of 5 reported outcomes (3 of them inferred with DFT's help), but not the only one that was blocked, Au at bilayer silica. For K on graphene it gave a binding 46% (0.46 eV) stronger, and a height just over 7% lower, than those on graphite, against marks of 25% and 7%. It met our marks on 6 bond lengths in graphene's holes (1.2% off on average; 4 are EXAFS fits of N-doped carbon powders) and on adatoms' sites and magnetism (5 of 6 right, but not Co's site).", "known_errors": "The search can miss a lower path or minimum. A second one, with other random starts and twice the effort, moved 5 of 58 random cases' barriers by over 0.1 eV: one down by 0.4 eV (53%), and four up by 8 to 14%. Another learned potential led DFT to a barrier over 0.1 eV lower in 2 of 27 (by 4 to 5%), and to such a deeper minimum in 1 of 28 (by 7% of its binding). Cells about twice as large moved 10 barriers by 0.05 eV on average (1.5% of their mean, but 45% of the smallest), and their binding energies by up to 7%, though the cases that depend most on the k-mesh weren't among them. In 4 cases VASP, on the same structures, differed by up to 0.02 eV in the barrier (at most 8%) and up to 0.13 eV in the binding energy (29% of that one).", "definitions": "A minimum counts if the guest has pulled none of the sheet's atoms from its place and lies within 3.3 Å of the defect's axis, or else only where no other was found. A landing is the lowest such one that an atom dropped from that side relaxed into, which can lie within the sheet, or at which the proposed paths stopped at over 0.5 Å from the middle on that side, if the way from there has the same top. A barrier is the path's top over that landing, so it leaves out the energy to get away again afterwards. The binding energy is the free atom's and the empty sheet's, less that of the deepest minimum that counts, which needn't lie on the path. A height is over the sheet's middle plane, as that lies about the atom. The solid metal is Mn started in its antiferromagnetic γ form, which in r²SCAN+rVV10 slides to bcc.", "empty_sheet": {"cell": "C66O2N2", "unstrained_lattice_constant_A": 2.455, "faces_are_alike": true, "widest_straight_channel_radius_to_the_nuclei_A": 1.89, "buckling_A": 0.01, "cell_moment_muB": {"r²SCAN+rVV10": 0.0, "HSE06+rVV10": 0.0, "rev-vdW-DF2": 0.0, "RPBE": 0.0}, "work_function_of_the_upper_face_eV": 4.34, "about": "This is the lowest form that was found from starts near the plain cut. One whose atoms have hopped to other sites could be lower.", "largest_move_as_the_opening_relaxed_A": 0.11}, "free_atom_moment_muB": {"r²SCAN+rVV10": 5.0, "HSE06+rVV10": 5.0, "rev-vdW-DF2": 5.0, "RPBE": 5.0}, "outcome": "In r²SCAN+rVV10 the opening holds the atom 2.7 eV more tightly than the perfect sheet does, so getting away costs more than passing.", "energies": {"barrier_from_above_eV": {"r²SCAN+rVV10": 0.24, "HSE06+rVV10": 0.22, "rev-vdW-DF2": 0.26, "RPBE": 0.31}, "binding_energy_eV": {"r²SCAN+rVV10": 3.13, "HSE06+rVV10": 2.84, "rev-vdW-DF2": 2.77, "RPBE": 1.95}, "top_over_the_free_atom_eV": {"r²SCAN+rVV10": -2.88, "HSE06+rVV10": -2.62, "rev-vdW-DF2": -2.51, "RPBE": -1.64}, "deepest_minimum_over_the_solid_metal_eV": {"r²SCAN+rVV10": 0.33}, "top_over_the_solid_metal_eV": {"r²SCAN+rVV10": 0.57}, "deepest_minimum_over_an_adatom_on_the_perfect_sheet_eV": {"r²SCAN+rVV10": -2.71, "HSE06+rVV10": -2.81, "rev-vdW-DF2": -2.57, "RPBE": -2.18}, "top_over_an_adatom_on_the_perfect_sheet_eV": {"r²SCAN+rVV10": -2.47, "HSE06+rVV10": -2.59, "rev-vdW-DF2": -2.31, "RPBE": -1.88}}, "agreement": {"barrier_from_above": "The 4 functionals span 0.09 eV (38% of r²SCAN+rVV10's value), and agree on the sign.", "binding_energy": "The 4 functionals span 1.18 eV (38% of r²SCAN+rVV10's value), and agree on the sign.", "top_over_the_free_atom": "The 4 functionals span 1.24 eV (43% of r²SCAN+rVV10's value), and agree on the sign."}, "rates": {"about": "log₁₀ of the passages a second of an atom at the upper landing, by Arrhenius's law with an assumed, and not calculated, attempt frequency of 10¹³ per second. It leaves out getting away on the far side, and the atom's leaving by easier ways.", "at_100_C": {"r²SCAN+rVV10": 9.8, "HSE06+rVV10": 10.0, "rev-vdW-DF2": 9.5, "RPBE": 8.8, "spread_in_decades": 1.2}, "at_400_C": {"r²SCAN+rVV10": 11.2, "HSE06+rVV10": 11.4, "rev-vdW-DF2": 11.1, "RPBE": 10.7, "spread_in_decades": 0.7}}, "landing_from_above": {"height_A": 0.71, "nearest_neighbours_A": {"N": [1.98, 1.98], "O": [2.08, 2.08]}, "guest_hirshfeld_moment_muB": 4.52, "guest_bader_charge_e": 1.4, "largest_move_of_a_sheet_atom_A": 0.27, "cell_moment_muB": {"r²SCAN+rVV10": 5.0, "HSE06+rVV10": 5.0, "rev-vdW-DF2": 5.0, "RPBE": 5.0}, "about_the_moments": "On the finer k-mesh r²SCAN+rVV10 gives the cell 4.76 μB, so these moments, and the splitting of any levels, come partly from the coarser one.", "work_function_of_the_upper_face_eV": 3.54}, "top_of_the_path": {"height_A": 0.0, "nearest_neighbours_A": {"N": [1.93, 1.93], "O": [2.04, 2.04]}, "guest_hirshfeld_moment_muB": 4.43, "guest_bader_charge_e": 1.42, "largest_move_of_a_sheet_atom_A": 0.42, "cell_moment_muB": {"r²SCAN+rVV10": 5.0, "HSE06+rVV10": 5.0, "rev-vdW-DF2": 5.0, "RPBE": 5.0}, "about_the_moments": "On the finer k-mesh r²SCAN+rVV10 gives the cell 4.75 μB, so these moments, and the splitting of any levels, come partly from the coarser one.", "work_function_of_the_upper_face_eV": 3.7, "energy_of_bending_the_sheet_alone_eV": 0.81}, "path": {"about": "From above to below, in r²SCAN+rVV10, without the finer mesh. Energies count from the landing from above, and the images' include the smearing's entropy.", "steps": [{"minimum_eV": 0.0, "height_A": 0.71, "nearest_neighbours_A": {"N": [1.98, 1.98], "O": [2.08, 2.08]}}, {"hop": "climbed", "top_eV": 0.25, "images_height_A": [0.71, 0.66, 0.0, -0.67, -0.71], "images_eV": [0.0, 0.03, 0.25, 0.02, 0.0], "images_cell_moment_muB": [5.0, 5.0, 5.0, 5.0, 5.0]}, {"minimum_eV": 0.0, "height_A": -0.71, "nearest_neighbours_A": {"N": [1.98, 1.98], "O": [2.08, 2.08]}}], "crosses_this_far_from_the_axis_A": 0.0}, "structures": {"about": "Cartesian positions in Å, from r²SCAN+rVV10, of the guest and of 24 of the sheet's atoms about its way.", "cell": [[14.728, 0.0, 0.0], [-7.364, 12.755, 0.0], [0.0, 0.0, 14.0]], "empty": ["C -1.78 2.49 0.00", "O -0.57 1.84 0.00", "C -1.82 3.90 0.00", "C 1.82 -3.90 0.00", "O 0.57 -1.84 0.00", "C 1.78 -2.49 0.00", "N 1.84 0.41 0.00", "C 2.99 -0.27 0.00", "C 0.62 2.51 0.00", "C 1.84 1.75 0.00", "C 0.63 3.90 0.00", "C 2.97 -1.73 0.00", "C 4.28 0.38 0.00", "C 3.06 2.50 0.00", "C 4.29 1.79 0.00", "C -4.28 -0.38 0.00", "C -4.29 -1.79 0.00", "C -3.06 -2.50 0.00", "C -2.99 0.27 0.00", "N -1.84 -0.41 0.00", "C -2.97 1.73 0.00", "C -0.63 -3.90 0.00", "C -1.84 -1.75 0.00", "C -0.62 -2.51 0.00"], "landing_from_above": ["Mn 0.00 0.01 0.80", "C -1.81 2.52 0.03", "O -0.56 1.87 0.02", "C -1.82 3.90 -0.02", "C 1.82 -3.90 0.02", "O 0.56 -1.87 0.10", "C 1.81 -2.52 0.07", "N 1.85 0.45 0.21", "C 3.01 -0.29 0.12", "C 0.67 2.56 -0.04", "C 1.85 1.81 0.03", "C 0.63 3.95 -0.09", "C 2.98 -1.73 0.10", "C 4.27 0.37 0.05", "C 3.08 2.52 -0.04", "C 4.30 1.79 0.00", "C -4.27 -0.37 0.08", "C -4.30 -1.79 0.05", "C -3.08 -2.52 0.03", "C -3.01 0.29 0.15", "N -1.85 -0.44 0.26", "C -2.98 1.73 0.09", "C -0.63 -3.95 -0.02", "C -1.85 -1.81 0.10", "C -0.67 -2.56 0.04"], "top_of_the_path": ["Mn 0.00 0.00 0.00", "C -1.82 2.53 -0.18", "O -0.57 1.91 -0.42", "C -1.83 3.91 -0.15", "C 1.83 -3.91 0.15", "O 0.57 -1.91 0.42", "C 1.82 -2.53 0.18", "N 1.87 0.44 -0.18", "C 3.03 -0.29 -0.06", "C 0.67 2.58 -0.28", "C 1.86 1.82 -0.21", "C 0.64 3.96 -0.22", "C 2.98 -1.73 0.05", "C 4.28 0.37 -0.06", "C 3.09 2.52 -0.14", "C 4.30 1.79 -0.09", "C -4.28 -0.37 0.06", "C -4.30 -1.79 0.09", "C -3.09 -2.52 0.15", "C -3.03 0.29 0.06", "N -1.87 -0.44 0.18", "C -2.99 1.73 -0.05", "C -0.64 -3.95 0.22", "C -1.86 -1.82 0.21", "C -0.67 -2.58 0.28"]}, "run_times": ["relaxation with r²SCAN+rVV10 in our DFT code (2 atoms): 4 s on 8 vCPUs (AMD EPYC).", "starting structures, relaxed by the learned potential PET-MAD-S 1.6 (70 atoms): 54 s on 4 vCPUs (AMD EPYC).", "r²SCAN+rVV10 relaxations in our DFT code, with searches for lower electronic states, 9 runs (70 to 71 atoms): 152 to 508 s each on 16 vCPUs (AMD EPYC, Intel Xeon).", "a search for resting places and paths, by the learned potential PET-MAD-S 1.6 (71 atoms): 89 s on 8 vCPUs (Intel Xeon).", "r²SCAN+rVV10 climbing elastic band in our DFT code, with a search for lower electronic states at its top (71 atoms): 379 s on 16 vCPUs (AMD EPYC).", "single points in our DFT code, with searches for lower electronic states, by r²SCAN+rVV10, rev-vdW-DF2, RPBE, 4 runs (1 to 71 atoms): 77 to 389 s each on 16 vCPUs (AMD EPYC).", "HSE06+rVV10 single point in our DFT code, started from r²SCAN+rVV10's, with searches for lower electronic states, 4 runs (1 to 71 atoms): 23 to 43 s each on one H200.", "single points in our DFT code, with searches for lower electronic states, by r²SCAN+rVV10 (70 atoms): 100 s on 16 vCPUs (AMD EPYC).", "r²SCAN+rVV10 relaxation of the solid metal in our DFT code (2 atoms): 43 s on 8 vCPUs (AMD EPYC)."]}